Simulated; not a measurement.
{"formula": "Ta2AlC", "space_group": "P6_3/mmc", "property": "surface energy and work function", "of": {"face": "(1 0 -1 1)", "terminations": ["C, with Al at 0.22 Å beneath it as cut", "Al, with Ta at 0.45 Å beneath it as cut"]}, "method": {"name": "r²SCAN on a slab", "program": "dft", "known_error": "In our r²SCAN tests, work functions were 0.2 eV too low on average and up to 0.7 (37 faces of 16 crystals), and five elements' mean surface energies within 21% of measurement; compounds' are untested."}, "notes": ["The surface stress is rough: in our test on one face of a metal, it went from 0.8 to 1.9 N/m with the mesh and the thickness.", "The cut breaks 25.2 Ta–Ta (3.07 to 3.08 Å), 11.5 Ta–C (2.18 Å), 9.2 Al–Al (3.07 Å) and 9.2 Ta–Al (2.85 Å) bonds per nm², for the two new faces together.", "The slab's two sides differ, so its energy and stress are their means, and any pair of numbers is in the order of the terminations.", "The slab is bare and stoichiometric. A learned potential (PET-OMat) chose its cut and starting positions, from which r²SCAN relaxed it, with its middle held. A reconstruction may have been missed, and no other thickness was tried.", "The values leave out spin–orbit coupling."], "structure": {"cell": {"a": 3.075, "c": 13.931}, "sites": [["Ta", "4f", "1/3", "2/3", 0.5904], ["Al", "2c", "1/3", "2/3", 0.25], ["C", "2a", 0, 0, 0]], "relaxed_in": "r²SCAN", "starting_structure": "a calculated one from the Materials Project", "slab": {"atoms": 32, "thickness_A": 10.5, "surface_cell": {"a": 3.07, "b": 14.27, "gamma": 83.8}}}, "values": {"mean_surface_energy_J_per_m2": 2.6, "work_function_eV": [4.52, 4.14], "mean_tensile_surface_stress_averaged_over_directions_N_per_m": 1.6, "outer_atoms_move_out_from_slab_middle_A": [{"C": -0.14}, {"Al": -0.17}]}, "ground_state": {"method": "r²SCAN", "program": "dft", "energy_above_hull_meV_per_atom": 5, "magnetic_order": "none"}, "notes_on_the_results": {"notes": ["Another cut of this face gives 2.51 J/m²."]}, "run_times": {"this_property": ["The learned potential PET-OMat, screening and relaxations of candidate slabs, 3 runs (at most 112 atoms): from 55 s (1 face) to 2.4 min (13 faces) on 16 vCPUs (AMD EPYC), summing to 4.6 min.", "r²SCAN relaxation in a fixed cell (8 atoms, 144 k-points, cell with vacuum, 4 steps): 18 s on 4 vCPUs (AMD EPYC).", "r²SCAN relaxation in a fixed cell, 4 runs (cell with vacuum): from 1.9 min (32 atoms, 36 k-points, 5 steps) to 4.7 min (64 atoms, 18 k-points, 5 steps) on 16 vCPUs (AMD EPYC), summing to 13 min.", "r²SCAN single point, 4 runs (8 atoms): from 7 s (324 k-points, cell with vacuum) to 75 s (1,800 k-points) on 4 vCPUs (AMD EPYC), summing to 2.5 min.", "r²SCAN single point, 6 runs: from 28 s (16 atoms, 900 k-points) to 1.9 min (64 atoms, 36 k-points, cell with vacuum) on 16 vCPUs, summing to 6.3 min.", "Together these used 6.6 vCPU-hours.", "These runs were for 5 cuts of its faces together."]}}